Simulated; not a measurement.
{"material": "Hf0.5Zr0.5O2 with La on 3.12% of the cation sites, Sc on 3.12% of the cation sites and compensating vacancies on 1.56% of the O sites, stress-free", "series": ["Hf0.5Zr0.5O2 with 1 La on cation sites, 1 X on cation sites and 1 anion vacancy, in a cell of 32 formula units, stress-free: the element X changes", "Fluorite oxides with 1 La on cation sites, 1 Sc on cation sites and 1 anion vacancy, in a cell of 32 formula units, stress-free: the host changes", "Hf0.5Zr0.5O2 with 1 X on cation sites, 1 Sc on cation sites and 1 anion vacancy, in a cell of 32 formula units, stress-free: the element X changes", "Hf0.5Zr0.5O2 with n La on cation sites, n Sc on cation sites and n anion vacancies, in a cell of 32 formula units, stress-free: the number n changes"], "method": "Plane-wave PAW DFT in our DFT code, with static nuclei, in a neutral periodic cell of 32 formula units, Hf15Zr15LaScO63. Structures were searched with the learned potential PET-MAD, which also proposed the steps, and relaxed on r²SCAN+rVV10's forces at the k-point (¼, ¼, ¼). Values in r²SCAN, PBEsol and LDA are each relaxed again in that functional, on its own lattice, and HSE06's are single points on the r²SCAN+rVV10 structures. Energies, gaps and charges are taken on four k-points that include Γ, after a search for lower electronic states, which also tries spin in the main method, and in the others if the gap is narrow. A gap is between the last filled and the first empty level there, a defect's included. The smooth cutoff is centred at 570 eV, or 510 eV in HSE06. The cell's edges are free and its angles held. The polar phase's long axis is a, its polar and spacer layers alternate along b, and its polar axis is c. Space groups are those of the pure oxides. The starting state was tested for a plateau by relaxing its atoms further, towards 0.001 eV/Å, and then its cell if they moved, and any fall of over 0.5 meV per formula unit was kept. The reversed states and any minimum on a route weren't tested so. The cations are in one fixed quasi-random arrangement. Coordinations are Hoppe's effective ones, with their weighted bond lengths. The dopants' and vacancies' sites aren't searched again in the reversed state, so it can differ in energy. Uniform reversal is a climbing elastic band on which the rows of anions along c are held in step, as is the ions' net shift along a and b. The atoms are otherwise free. A barrier is its top over the starting state. That top wasn't tested for a second unstable direction, so a lower way may lie beside it. The polarisation is half the charge that a reversal moves along c, by Berry phases. Those phases, and the images' and the reversed state's energies, are at (¼, ¼, ¼). The steepest slope is the field along c at which the band's own path would run downhill throughout. Nothing is relaxed in a field, so it only estimates the intrinsic coercive field. Real films switch by nuclei and moving walls, at lower fields. The free path holds no atoms, and its barrier depends on the cell's size. It was searched with PET-MAD, on which its way between the saddles rests. The other methods have only the saddle that is highest in the main one.", "known_errors": ["The checks against measurements give mean differences, for r²SCAN+rVV10 unless another method is named. Our marks were set beforehand. A value's is in brackets, and changes between compositions or stresses have to be within 50% of their size, with 80% going the right way.", "The polarisation by the tetragonal route, against spontaneous ones inferred from Y-doped HfO2 films: 12% off on 3 values (mark 20%). This met our marks.", "That polarisation, against √3 times the remanent one of (111) HfO2 films with Ce, Y or Zr: 2.1 times as large on 5 values (mark 20%); the changes are 46% off; 2 of 2 go the right way. This missed our marks. A remanent value counts only the part of a film that is polar and switches.", "The steepest slope of a uniform reversal's energy against its polarisation, on the route where it's least, against the coercive fields along c of (111) HfO2 films with Ce, Y or Zr: 7.7 times as large on 5 values (mark 50%). This missed our marks. Films switch by nuclei and moving walls.", "Barriers have no measured values. Other dopants weren't checked, nor the effects of vacancies or strain.", "VASP's r²SCAN+rVV10 differs by 4% on 22 barriers (of 74 meV per formula unit on average).", "In undoped crystals, on 24 barriers (of 106 meV per formula unit on average), the differences from the RPA are 5% for r²SCAN+rVV10, 7% for r²SCAN, 5% for PBEsol, 9% for LDA and 12% for HSE06.", "The free path is searched twice, the second time harder, and the lower sound one is kept. ", "Our DFT code warns that the Berry phases' mesh is coarse, but 2×2×4 k-points changed 15 polarisations by 0.3% at most.", "Another quasi-random arrangement of the dopants changed 48 uniform barriers by 11% on average, and 37 meV per formula unit at most."], "starting_state": {"r²SCAN+rVV10": {"a_b_c_A": [5.258, 5.046, 5.086], "volume_per_cation_site_A3": 33.74, "by_element": {"La": {"coordination": 6.4, "bond_A": 2.397, "bader_charge_e": 2.12}, "Hf": {"coordination": 6.7, "bond_A": 2.129, "bader_charge_e": 2.73}, "Zr": {"coordination": 6.6, "bond_A": 2.143, "bader_charge_e": 2.69}, "Sc": {"coordination": 6.7, "bond_A": 2.17, "bader_charge_e": 2.14}, "O": {"coordination": 3.4, "bond_A": 2.138, "bader_charge_e": -1.36}}, "mean_anion_shifts_from_fluorite_A": {"tetragonal_along_a": 0.345, "polar_along_c": 0.278, "antipolar_along_c": 0.277}}, "gap_eV": {"r²SCAN+rVV10": 3.87, "HSE06": 4.93}}, "uniform_reversal": {"by the tetragonal structure": {"motion": "The threefold oxygens go back through their fluorite sites, and the same layers end polar.", "barrier_meV_per_formula_unit": {"r²SCAN+rVV10": 55.8, "r²SCAN": 53.0, "PBEsol": 51.6, "LDA": 51.6, "HSE06": 50.5}, "polarisation_uC_per_cm2": {"r²SCAN+rVV10": 48.5, "r²SCAN": 46.8, "PBEsol": 49.1, "LDA": 50.9}, "steepest_slope_as_a_field_there_and_back_MV_per_cm": {"r²SCAN+rVV10": [16.1, 10.6], "r²SCAN": [15.5, 10.6], "PBEsol": [15.9, 10.6], "LDA": [16.9, 10.2]}, "reversed_state's_energy_meV_per_formula_unit": {"r²SCAN+rVV10": 27.1, "r²SCAN": 24.9, "PBEsol": 23.3, "LDA": 25.2}, "r²SCAN+rVV10": {"tetragonal_minimum": "a distorted one, in which only 30% of the Hf and Zr that could have eight bonds keep them", "anions'_mean_travel_against_the_cations_A": 0.529, "effective_charge_of_an_anion_over_that_travel_e": -1.96, "images": {"charge_switched_uC_per_cm2": [0.0, 5.1, 10.5, 18.5, 28.0, 41.0, 53.0, 60.6, 68.8, 76.1, 83.4, 90.8, 96.9], "energy_meV_per_formula_unit": [0.0, 12.9, 29.3, 43.6, 49.1, 39.0, 24.5, 32.8, 48.1, 55.6, 49.5, 36.7, 27.1], "largest_force_left_eV_per_A": 0.05}}, "top": {"r²SCAN+rVV10": {"a_b_c_A": [5.223, 5.09, 5.104], "volume_per_cation_site_A3": 33.91, "by_element": {"La": {"coordination": 6.6, "bond_A": 2.399, "bader_charge_e": 2.14}, "Hf": {"coordination": 6.3, "bond_A": 2.116, "bader_charge_e": 2.73}, "Zr": {"coordination": 6.5, "bond_A": 2.143, "bader_charge_e": 2.69}, "Sc": {"coordination": 6.3, "bond_A": 2.145, "bader_charge_e": 2.13}, "O": {"coordination": 3.2, "bond_A": 2.134, "bader_charge_e": -1.36}}, "mean_anion_shifts_from_fluorite_A": {"tetragonal_along_a": 0.287, "polar_along_c": -0.131, "antipolar_along_c": -0.11}}, "gap_eV": {"r²SCAN+rVV10": 4.32, "HSE06": 5.43}}}, "with the layers changing roles": {"motion": "The spacer layers turn polar as the polar ones turn into spacers. Halfway is the Pbcn structure, or the tetragonal one where the antipolar shift vanishes.", "barrier_meV_per_formula_unit": {"r²SCAN+rVV10": 95.3, "r²SCAN": 67.7, "PBEsol": 93.3, "HSE06": 53.8}, "HSE06_along_the_band": {"about": "The r²SCAN+rVV10 top is image 8, where the start is 0. HSE06 was run on each inner image whose r²SCAN+rVV10 energy over the start is positive and exceeds 80% of HSE06's at that top, and its highest counts as its top. Its own path wasn't relaxed.", "energy_by_image_meV_per_formula_unit": {"2": 31.7, "3": 48.7, "4": 49.2, "5": 42.1, "6": 35.1, "7": 40.8, "8": 49.4, "9": 53.8, "10": 39.6}}, "another_way": "In r²SCAN+rVV10 this band keeps an antipolar shift halfway, as the Pbcn structure does. A second band to the same state, begun by the tetragonal structure, has a barrier of 54.2 meV per formula unit. So this route's other values aren't for the lowest way to that state.", "polarisation_uC_per_cm2": {"r²SCAN+rVV10": 48.4, "r²SCAN": 46.5, "PBEsol": 48.9, "LDA": 51.1}, "steepest_slope_as_a_field_there_and_back_MV_per_cm": {"r²SCAN+rVV10": [16.7, 14.0], "r²SCAN": [13.3, 11.5], "PBEsol": [16.2, 13.5]}, "reversed_state's_energy_meV_per_formula_unit": {"r²SCAN+rVV10": 16.1, "r²SCAN": 14.0, "PBEsol": 15.4, "LDA": 17.9}, "no_field": "In LDA the band takes another way, or is too irregular for one.", "antipolar_shift_near_halfway_A": {"r²SCAN+rVV10": 0.34, "r²SCAN": 0.34, "PBEsol": 0.34, "LDA": 0.02}, "r²SCAN+rVV10": {"anions'_mean_travel_against_the_cations_A": 0.529, "effective_charge_of_an_anion_over_that_travel_e": -1.95, "images": {"charge_switched_uC_per_cm2": [0.0, 9.9, 20.4, 30.4, 39.1, 45.9, 48.0, 49.9, 53.9, 65.0, 76.5, 87.3, 96.7], "energy_meV_per_formula_unit": [0.0, 14.1, 49.3, 78.7, 91.5, 93.9, 94.8, 94.4, 95.4, 86.9, 60.1, 29.3, 16.1], "largest_force_left_eV_per_A": 0.04}}, "top": {"r²SCAN+rVV10": {"a_b_c_A": [5.537, 5.033, 5.161], "volume_per_cation_site_A3": 35.96, "by_element": {"La": {"coordination": 5.9, "bond_A": 2.388, "bader_charge_e": 2.14}, "Hf": {"coordination": 5.7, "bond_A": 2.078, "bader_charge_e": 2.73}, "Zr": {"coordination": 5.6, "bond_A": 2.097, "bader_charge_e": 2.69}, "Sc": {"coordination": 5.8, "bond_A": 2.11, "bader_charge_e": 2.14}, "O": {"coordination": 2.9, "bond_A": 2.092, "bader_charge_e": -1.36}}, "mean_anion_shifts_from_fluorite_A": {"tetragonal_along_a": 0.481, "polar_along_c": -0.018, "antipolar_along_c": 0.313}}, "gap_eV": {"r²SCAN+rVV10": 3.97, "HSE06": 5.03}}}, "across the cation planes": {"motion": "The threefold oxygens go on through a plane of cations, by the Pbcm structure. That moves charge the opposite way to the other two routes.", "barrier_meV_per_formula_unit": {"r²SCAN+rVV10": 142.5, "r²SCAN": 153.8, "PBEsol": 144.6, "LDA": 142.1, "HSE06": 170.6}, "polarisation_uC_per_cm2": {"r²SCAN+rVV10": 66.0, "r²SCAN": 67.2, "PBEsol": 65.9, "LDA": 65.8}, "steepest_slope_as_a_field_there_and_back_MV_per_cm": {"r²SCAN+rVV10": [16.1, 16.4], "r²SCAN": [16.9, 17.0], "PBEsol": [16.5, 16.9], "LDA": [17.0, 17.6]}, "reversed_state's_energy_meV_per_formula_unit": {"r²SCAN+rVV10": -1.4, "r²SCAN": -1.5, "PBEsol": -1.4, "LDA": -1.3}, "r²SCAN+rVV10": {"anions'_mean_travel_against_the_cations_A": 0.694, "effective_charge_of_an_anion_over_that_travel_e": -2.03, "images": {"charge_switched_uC_per_cm2": [0.0, 7.7, 18.1, 31.6, 47.7, 65.3, 83.9, 100.5, 113.7, 124.0, 131.9], "energy_meV_per_formula_unit": [0.0, 7.9, 36.1, 81.5, 124.4, 142.2, 123.5, 82.2, 38.8, 7.2, -1.4], "largest_force_left_eV_per_A": 0.04}}, "top": {"r²SCAN+rVV10": {"a_b_c_A": [5.29, 4.998, 4.995], "volume_per_cation_site_A3": 33.02, "by_element": {"La": {"coordination": 6.2, "bond_A": 2.416, "bader_charge_e": 2.12}, "Hf": {"coordination": 6.1, "bond_A": 2.114, "bader_charge_e": 2.71}, "Zr": {"coordination": 6.1, "bond_A": 2.122, "bader_charge_e": 2.67}, "Sc": {"coordination": 5.6, "bond_A": 2.123, "bader_charge_e": 2.12}, "O": {"coordination": 3.0, "bond_A": 2.109, "bader_charge_e": -1.35}}, "mean_anion_shifts_from_fluorite_A": {"tetragonal_along_a": 0.352, "polar_along_c": 0.609, "antipolar_along_c": 0.61}}, "gap_eV": {"r²SCAN+rVV10": 3.87, "HSE06": 4.87}}}}, "easiest_uniform_route": {"r²SCAN+rVV10": "with the layers changing roles or by the tetragonal structure (within 2 meV)", "note": "r²SCAN+rVV10 counts the second band with the layers changing roles. The other methods have only the first bands."}, "lowest_free_path_found": {"search": "PET-MAD relaxed 14 paths, towards 3 reversed states. The one that was kept, by its r²SCAN+rVV10 top, began as the route by the tetragonal structure, taken as a moving front. It has 5 high summits in PET-MAD, of which r²SCAN+rVV10 refined 2. No path began from the second, lower band with the layers changing roles, which might have led to a lower one.", "barrier_meV_per_formula_unit": {"r²SCAN+rVV10": 39.6, "r²SCAN": 38.4, "PBEsol": 35.2, "LDA": 32.7, "HSE06": 33.8}, "r²SCAN+rVV10": {"barrier_eV_per_cell": 1.27, "barrier_over_the_lowest_uniform_one": 0.73, "rows_of_oxygen_at_the_top": {"under a fifth of the way": 0, "on their way": 8, "over four fifths of the way": 0}}, "top": {"r²SCAN+rVV10": {"a_b_c_A": [5.218, 5.087, 5.095], "volume_per_cation_site_A3": 33.8, "by_element": {"La": {"coordination": 7.6, "bond_A": 2.441, "bader_charge_e": 2.14}, "Hf": {"coordination": 6.4, "bond_A": 2.125, "bader_charge_e": 2.73}, "Zr": {"coordination": 6.6, "bond_A": 2.146, "bader_charge_e": 2.69}, "Sc": {"coordination": 6.1, "bond_A": 2.132, "bader_charge_e": 2.13}, "O": {"coordination": 3.3, "bond_A": 2.14, "bader_charge_e": -1.36}}, "mean_anion_shifts_from_fluorite_A": {"tetragonal_along_a": 0.292, "polar_along_c": -0.074, "antipolar_along_c": -0.073}}, "gap_eV": {"r²SCAN+rVV10": 4.42, "HSE06": 5.54}}}, "changes": {"from": "Hf0.5Zr0.5O2, stress-free", "the barrier to uniform reversal by the tetragonal structure, in meV per formula unit": {"r²SCAN+rVV10": -6.4, "r²SCAN": -8.1, "PBEsol": -7.6, "LDA": -5.3, "HSE06": -8.9, "methods_agree_on_the_sign": "yes"}, "the barrier to uniform reversal with the layers changing roles, in meV per formula unit": {"r²SCAN+rVV10": -3.0, "r²SCAN": -2.4, "PBEsol": -4.0, "HSE06": -0.5, "methods_agree_on_the_sign": "too close to tell among these, but there is no value in LDA"}, "the barrier to uniform reversal across the cation planes, in meV per formula unit": {"r²SCAN+rVV10": -5.7, "r²SCAN": -8.0, "PBEsol": -7.8, "LDA": -6.2, "HSE06": -10.9, "methods_agree_on_the_sign": "yes"}, "the barrier on the lowest free path found, in meV per formula unit": {"methods_agree_on_the_sign": "yes", "note": "The two paths lead to different reversed states, by different routes, which the methods can rank differently."}, "the polarisation that reverses by the tetragonal structure, in μC/cm²": {"r²SCAN+rVV10": -5.3, "r²SCAN": -5.2, "PBEsol": -5.4, "LDA": -5.8, "methods_agree_on_the_sign": "yes"}, "the polarisation that reverses across the cation planes, in μC/cm²": {"r²SCAN+rVV10": -1.3, "r²SCAN": -1.3, "PBEsol": -1.1, "LDA": -0.9, "methods_agree_on_the_sign": "yes"}}, "r²SCAN+rVV10_structure_at_the_top_by_the_tetragonal_structure": {"cell_A": [[10.445, 0.0, 0.0], [0.0, 10.179, 0.0], [0.0, 0.0, 10.207]], "fractional_positions": {"La": "0.9917 0.9960 0.0150", "Hf": "0.0030 0.0062 0.5328; 0.0021 0.2641 0.7762; 0.9843 0.4997 0.5247; 0.0093 0.7420 0.2864; 0.2427 0.2551 0.5179; 0.2397 0.7400 0.5290; 0.5041 0.2426 0.2844; 0.5064 0.2539 0.7791; 0.4906 0.5095 0.0332; 0.4880 0.5090 0.5233; 0.5092 0.7417 0.2806; 0.7442 0.0244 0.7652; 0.7331 0.2447 0.0344; 0.7529 0.2426 0.5142; 0.7375 0.7489 0.0353", "Zr": "0.0115 0.2429 0.2691; 0.9848 0.5142 0.0334; 0.0232 0.7302 0.7706; 0.2545 0.0004 0.2707; 0.2613 0.0112 0.7740; 0.2409 0.2557 0.0237; 0.2701 0.5096 0.7855; 0.2363 0.7387 0.0369; 0.4891 0.0082 0.0292; 0.4855 0.0044 0.5237; 0.5131 0.7531 0.7710; 0.7524 0.0012 0.2783; 0.7517 0.5016 0.2783; 0.7380 0.4963 0.7592; 0.7642 0.7644 0.5369", "Sc": "0.2609 0.5062 0.2798", "O": "0.1456 0.1206 0.1419; 0.1021 0.1039 0.3847; 0.1582 0.1034 0.6252; 0.1097 0.1235 0.8712; 0.0717 0.3508 0.1051; 0.1641 0.3519 0.3618; 0.0778 0.3447 0.6083; 0.1673 0.3581 0.8596; 0.1342 0.6083 0.1569; 0.1033 0.6140 0.4101; 0.1424 0.6063 0.6543; 0.1243 0.6095 0.9050; 0.0974 0.8505 0.1460; 0.1719 0.8523 0.3789; 0.0954 0.8514 0.6239; 0.1555 0.8614 0.8771; 0.3913 0.1424 0.1524; 0.3548 0.1318 0.4022; 0.3992 0.1361 0.6534; 0.3563 0.1414 0.9006; 0.3303 0.4058 0.1166; 0.4102 0.3856 0.3833; 0.3350 0.3933 0.6256; 0.4178 0.3995 0.8790; 0.3896 0.6440 0.1510; 0.3607 0.6391 0.4035; 0.3953 0.6366 0.6529; 0.3698 0.6466 0.9024; 0.3302 0.9039 0.1040; 0.4202 0.9000 0.3593; 0.3466 0.8857 0.6180; 0.4289 0.9063 0.8600; 0.6356 0.1099 0.1509; 0.6086 0.1120 0.4002; 0.6439 0.1466 0.6483; 0.6023 0.1249 0.8980; 0.5792 0.3579 0.1362; 0.6594 0.3533 0.3843; 0.5883 0.3936 0.6524; 0.6635 0.3655 0.8879; 0.6371 0.6114 0.1428; 0.6008 0.5996 0.3846; 0.6432 0.6378 0.6362; 0.6198 0.6272 0.8920; 0.5823 0.8567 0.1288; 0.6638 0.8510 0.3853; 0.6101 0.8917 0.6431; 0.6965 0.8838 0.8953; 0.8752 0.1430 0.1568; 0.8592 0.1180 0.4059; 0.8989 0.1330 0.6497; 0.8497 0.1512 0.8906; 0.8257 0.4013 0.1116; 0.9084 0.3824 0.3718; 0.8342 0.3862 0.6200; 0.9158 0.4269 0.8579; 0.8861 0.6306 0.1680; 0.8494 0.6221 0.4146; 0.8925 0.6257 0.6594; 0.8939 0.7009 0.9229; 0.8370 0.8785 0.1484; 0.9125 0.8719 0.4063; 0.8612 0.8867 0.6695"}}, "notes_on_the_results": {"doubts": ["In LDA the band with the layers changing roles settled on another way than in r²SCAN+rVV10, so its top (48.6 meV per formula unit) isn't counted as this route's barrier."]}, "run_times": ["tighter r²SCAN+rVV10 relaxations of the phases in our DFT code, 13 runs (95 atoms): 55 to 220 s each on 8 vCPUs (AMD EPYC, Intel Xeon).", "one route's r²SCAN+rVV10 relaxations and elastic bands in our DFT code, with starts and steps from PET-MAD, 5 runs (95 atoms): 554 to 2,107 s each on 8 vCPUs (AMD EPYC, Intel Xeon).", "a search for paths with PET-MAD, and its r²SCAN+rVV10 saddles in our DFT code, 2 runs (95 atoms): 1,465 to 2,420 s each on 16 vCPUs (AMD EPYC, Intel Xeon).", "r²SCAN+rVV10 single points in our DFT code, with a search for lower electronic states and Bader charges (95 atoms): 3,048 s on 8 vCPUs (Intel Xeon).", "the phases, bands and saddle relaxed again in r²SCAN, in our DFT code, with steps from PET-MAD (95 atoms): 6,579 s on 8 vCPUs (Intel Xeon).", "tighter r²SCAN relaxations of the phases in our DFT code (95 atoms): 352 s on 8 vCPUs (Intel Xeon).", "r²SCAN single points in our DFT code, with a search for lower electronic states (95 atoms): 949 s on 8 vCPUs (Intel Xeon).", "the phases, bands and saddle relaxed again in PBEsol, in our DFT code, with steps from PET-MAD (95 atoms): 1,217 s on 8 vCPUs (AMD EPYC).", "tighter PBEsol relaxations of the phases in our DFT code (95 atoms): 697 s on 8 vCPUs (Intel Xeon).", "PBEsol single points in our DFT code, with a search for lower electronic states (95 atoms): 295 s on 8 vCPUs (Intel Xeon).", "the phases, bands and saddle relaxed again in LDA, in our DFT code, with steps from PET-MAD (95 atoms): 3,467 s on 8 vCPUs (AMD EPYC).", "tighter LDA relaxations of the phases in our DFT code (95 atoms): 168 s on 8 vCPUs (Intel Xeon).", "LDA single points in our DFT code, with a search for lower electronic states (95 atoms): 268 s on 8 vCPUs (Intel Xeon).", "HSE06 single points in our DFT code, with a search for lower electronic states, 2 runs (95 atoms): 71 to 78 s each on one H100.", "r²SCAN+rVV10 single points in our DFT code, with a search for lower electronic states and Berry phases (95 atoms): 1,909 s on 8 vCPUs (AMD EPYC).", "r²SCAN single points in our DFT code, with a search for lower electronic states and Berry phases (95 atoms): 4,795 s on 8 vCPUs (Intel Xeon).", "PBEsol single points in our DFT code, with a search for lower electronic states and Berry phases (95 atoms): 1,025 s on 8 vCPUs (Intel Xeon).", "LDA single points in our DFT code, with a search for lower electronic states and Berry phases (95 atoms): 738 s on 8 vCPUs (AMD EPYC).", "r²SCAN+rVV10 single points in our DFT code, with a search for lower electronic states, 3 runs (95 atoms): 188 to 549 s each on 8 vCPUs (AMD EPYC, Intel Xeon)."]}